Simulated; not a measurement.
{"formula": "Rb5Li6B11O22", "space_group": "C2", "property": "relaxed structure and ground state", "method": {"name": "r²SCAN", "program": "ABINIT 10.8.3", "in_general": "The crystal is relaxed with density functional theory in ABINIT, a plane-wave PAW code, using r²SCAN, a meta-GGA functional, with spin. DFT starts from a learned potential's guess (PET-MAD or PET-OMat) where that lies near the starting structure, and from the starting structure too where the guess goes far. A few collinear magnetic orders are tried wherever a moment survives, and the relaxation keeps the starting symmetry unless such an order lowers it. All this is at 0 K, for perfectly ordered crystals, without zero-point energy, spin–orbit coupling, a Hubbard U or long-range dispersion forces. ABINIT's PAW files are the JTH set, which was made with PBE.", "caveats": ["With this program's PAW files, the formation energies of some oxides, nitrides and fluorides lay 0.04 to 0.07 eV per atom from another program's in tests."]}, "structure": {"cell": {"a": 11.659, "b": 7.115, "c": 13.791, "beta": 106.99}, "sites": [["Rb", "2a", 0, 0, 0], ["Rb", "4c", 0.1788, 0.146, 0.7873], ["Rb", "4c", 0.2021, 0.3403, 0.4112], ["Li", "4c", 0.0809, 0.5251, 0.5945], ["Li", "4c", 0.2078, 0.313, 0.0459], ["Li", "4c", 0.2259, 0.6766, 0.7678], ["B", "2b", 0, 0.1492, 0.5], ["B", "4c", 0.0051, 0.8551, 0.4094], ["B", "4c", 0.0131, 0.7167, 0.7651], ["B", "4c", 0.0483, 0.4186, 0.1639], ["B", "4c", 0.1458, 0.5617, 0.9256], ["B", "4c", 0.1568, 0.9097, 0.3163], ["O", "2b", 0, 0.3379, 0.5], ["O", "2b", 0, 0.748, 0.5], ["O", "4c", 0.0464, 0.0455, 0.5889], ["O", "4c", 0.0511, 0.5339, 0.2454], ["O", "4c", 0.0629, 0.4138, 0.9145], ["O", "4c", 0.0634, 0.7503, 0.6811], ["O", "4c", 0.0695, 0.8643, 0.2257], ["O", "4c", 0.1185, 0.7114, 0.8582], ["O", "4c", 0.13, 0.8776, 0.4066], ["O", "4c", 0.1405, 0.314, 0.1586], ["O", "4c", 0.2369, 0.4811, 0.683], ["O", "4c", 0.2505, 0.0574, 0.0015]], "relaxed_in": "r²SCAN", "starting_structure": "a measured one from the Crystallography Open Database", "before_relaxation": {"space_group": "C2", "cell": {"a": 11.625, "b": 7.101, "c": 13.744, "beta": 106.87}, "sites": [["Rb", "2a", 0, 0, 0], ["Rb", "4c", 0.1758, 0.1466, 0.7871], ["Rb", "4c", 0.2034, 0.3501, 0.4114], ["Li", "4c", 0.0799, 0.5226, 0.5963], ["Li", "4c", 0.2077, 0.3151, 0.0458], ["Li", "4c", 0.2266, 0.6755, 0.7673], ["B", "2b", 0, 0.1541, 0.5], ["B", "4c", 0.0058, 0.8561, 0.4099], ["B", "4c", 0.0134, 0.7168, 0.7655], ["B", "4c", 0.048, 0.4195, 0.1646], ["B", "4c", 0.1471, 0.5635, 0.9269], ["B", "4c", 0.1573, 0.9113, 0.3168], ["O", "2b", 0, 0.3392, 0.5], ["O", "2b", 0, 0.7504, 0.5], ["O", "4c", 0.0457, 0.0479, 0.5894], ["O", "4c", 0.0498, 0.5354, 0.2453], ["O", "4c", 0.0629, 0.416, 0.9139], ["O", "4c", 0.0642, 0.7543, 0.6813], ["O", "4c", 0.0698, 0.8657, 0.225], ["O", "4c", 0.1184, 0.7156, 0.8587], ["O", "4c", 0.1306, 0.8768, 0.4061], ["O", "4c", 0.14, 0.3174, 0.1591], ["O", "4c", 0.2362, 0.4804, 0.6836], ["O", "4c", 0.2495, 0.0596, 0.0011]]}}, "values": {"volume_Å3_per_atom": 12.43, "density_g_per_cm3": 2.85, "formation_energy_eV_per_atom": -2.494, "band_gap_eV": 4.97, "least_direct_gap_eV": 5.11, "magnetic_order": "none"}, "measured": ["Measured at 153 K: a = 11.625 Å, b = 7.101 Å, c = 13.744 Å and β = 106.87° (Yang et al., Crystal Growth & Design, 2011; COD 4500907). The relaxed volume is 0.8% larger. In the measured cell, the relaxed fractional coordinates put every atom within 0.06 Å of its measured place."], "notes_on_the_results": {"notes": ["Relaxed Rb₅Li₆B₁₁O₂₂: space group C2, 44 atoms in the primitive cell, 12.43 Å³ per atom, 2.85 g/cm³", "Neighbours: Rb1 and Rb2 have 10 O at 2.81 to 3.48 Å and 2 Li at 3.21 to 3.41 Å [more O from 3.78 Å]. Rb3 has 9 O at 2.71 to 3.40 Å and 1 Li at 3.06 Å [1 more O at 3.58 Å]. Li1 has 4 O at 1.90 to 2.09 Å [LiO₄, with angles of 71 to 146°]. Li2 has 5 O at 1.93 to 2.21 Å. Li3 has 4 O at 1.85 to 2.02 Å [LiO₄, with angles of 72 to 133°]. B1, B4, B5 and B6 have 3 O at 1.33 to 1.43 Å. B2 and B3 have 4 O at 1.46 to 1.50 Å. O1, O10, O11 and O12 have 1 B at 1.33 to 1.34 Å, 2 Li at 1.85 to 2.03 Å and 2 Rb at 2.89 to 3.22 Å. O2 and O6 have 2 B at 1.46 to 1.48 Å (118 to 121° apart) and 2 Li at 1.99 to 2.09 Å. O3, O4 and O9 have 2 B at 1.38 to 1.49 Å (116 to 123° apart) and 2 Rb (1 at 2.71 to 2.81 and 1 at 3.28 to 3.40 Å). O5 has 2 B at 1.41 and 1.43 Å (121° apart), 1 Li at 2.21 Å and 2 Rb at 3.15 and 3.33 Å. O7 has 2 B at 1.40 and 1.46 Å (115° apart) and 3 Rb (1 at 3.13, 1 at 3.37 and 1 at 3.48 Å). O8 has 2 B at 1.39 and 1.50 Å (124° apart), 2 Li at 2.02 and 2.19 Å and 2 Rb at 3.38 and 3.39 Å. The shortest Li–B distance is 2.39 Å, Li–Li 2.64 Å and Rb–B 3.25 Å.", "Formation energy: −2.494 eV per atom, from bcc Rb (space group Im-3m), bcc Li (space group Im-3m), α-rhombohedral B (space group R-3m) and O₂ molecules.", "Magnetism: no moments survive from a start with parallel spins.", "Band gap (r²SCAN): 4.97 eV, indirect, from a point near k = (0, 0.67, 0) to Γ. The least direct gap is 5.11 eV, at Γ. Here k is in the reciprocal axes of the conventional cell."]}, "run_times": {"this_calculation": ["The learned potential PET-MAD, first guess at the structure, which DFT may not use (44 atoms): 37 s on 4 vCPUs (Intel Xeon).", "ABINIT, r²SCAN single point, 2 runs (44 atoms): 14 min (15 k-points, spin-polarised, light settings) and 35 min (42 k-points) on 16 vCPUs (AMD EPYC).", "The learned potential PET-OMat, finite-difference Hessian to precondition DFT's relaxation (44 atoms): 19 s on 4 vCPUs (AMD EPYC).", "ABINIT, r²SCAN relaxation (44 atoms, 15 k-points, 5 steps): 86 min on 16 vCPUs (AMD EPYC).", "ABINIT, r²SCAN single point with band energies (44 atoms, 24 k-points, bands at 68 k-points): 39 min on 16 vCPUs (AMD EPYC).", "Together these used 46 vCPU-hours."]}}